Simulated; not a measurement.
{"formula": "TaCoRhIr", "space_group": "Pmmm", "property": "relaxed structure and formation energy", "method": {"name": "r²SCAN", "program": "dft", "known_error": "On magnetic metals in our tests, it missed measured formation enthalpies by 0.08 eV per atom and volumes by 2% on average. Its competing phases and elements may have used any of our builds. Put on one zero, their energies agreed within 0.13 meV per atom in nine of ten, but about one magnetic run in fifty ended in another state."}, "notes": ["A learned potential took the relaxation's first steps, and DFT finished it. No distortion of lower symmetry was looked for, except any that an order of spins or orbitals brings, so the crystal may be unstable against one.", "The values with spin–orbit coupling rest on a further run, with no atom moved and the spins started along c. All the others leave it out.", "The hull is built from a list of measured and predicted phases of these elements, in the same method. Most of those were relaxed by a learned potential and then loosely by DFT, which in a few left the potential's cell as it was.", "In our tests the cohesive energies of 22 transition metals missed by 0.4 eV per atom on average, and a compound carries its elements' errors in proportion.", "The states at the Fermi level are averaged over about 0.1 eV.", "Our list of phases has no other structure of this formula, so none was compared.", "r²SCAN puts the magnetic metals Cr, Fe and Co too low in energy beside many of their compounds, so one that has been made can seem unstable, most of all where that element is among its competing phases. In our tests, the formation energies of CoSb, Co₂P, Zr₂Co, HfCo₂, FeGe, FeSi and Cr₃Si lay about 0.1 to 0.2 eV per atom above measured ones, but those of Pt's alloys with Cr or Fe (CrPt₃, FePt, FePt₃ and Fe₃Pt) lay about as far below.", "r²SCAN can give a metal moments that are too large, or that the real one lacks, and can choose the wrong order."], "structure": {"cell": {"a": 3.71, "b": 3.905, "c": 3.858}, "sites": [["Ta", "1a", 0, 0, 0], ["Co", "1g", 0, 0.5, 0.5], ["Rh", "1d", 0.5, 0, 0.5], ["Ir", "1f", 0.5, 0.5, 0]], "relaxed_in": "r²SCAN", "before_relaxation": {"source": "a calculated one from the Alexandria database", "space_group": "Pmmm", "cell": {"a": 3.794, "b": 3.851, "c": 3.859}, "sites": [["Ta", "1a", 0, 0, 0], ["Co", "1g", 0, 0.5, 0.5], ["Rh", "1d", 0.5, 0, 0.5], ["Ir", "1f", 0.5, 0.5, 0]]}}, "values": {"formation_energy_eV_per_atom": -0.505, "energy_above_hull_meV_per_atom": 3, "cohesive_energy_eV_per_atom": 6.82, "band_gap_eV": 0.0, "states_at_fermi_level_per_eV_per_atom": 0.45, "unenhanced_sommerfeld_coefficient_mJ_per_K2_per_mol_of_atoms": 1.06, "density_g_per_cm3": 15.89, "volume_Å3_per_atom": 13.97, "magnetic_order": "antiferromagnetic", "kind_of_order_is_decided_in_this_method": true, "net_moment_μB_per_formula_unit": 0.0, "formation_energy_with_spin_orbit_eV_per_atom": -0.509, "band_gap_with_spin_orbit_eV": 0.0, "states_at_fermi_level_with_spin_orbit_per_eV_per_atom": 0.46, "dimensions_of_bonding": 3, "is_polar": false, "nearest_neighbours_Å": {"Co–Ir": 2.68, "Ta–Rh": 2.68}, "neighbours": {"Ta": "4 Rh at 2.68 Å, 4 Ir at 2.69 Å and 4 Co at 2.74 Å [cuboctahedron]", "Co": "4 Ir at 2.68 Å, 4 Rh at 2.69 Å and 4 Ta at 2.74 Å [cuboctahedron]", "Rh": "4 Ta at 2.68 Å, 4 Co at 2.69 Å and 4 Ir at 2.74 Å [cuboctahedron]", "Ir": "4 Co at 2.68 Å, 4 Ta at 2.69 Å and 4 Rh at 2.74 Å [cuboctahedron]"}, "shortest_distances_of_other_pairs_Å": {"Ta–Ta": 3.71, "Co–Co": 3.71, "Rh–Rh": 3.71, "Ir–Ir": 3.71}, "lowest_mixture_of_other_formulas": [{"formula": "TaIr2", "space_group": "I4_1/amd", "share_of_atoms": 0.375, "formation_energy_eV_per_atom": -0.723, "structure_is_from": "our own calculations"}, {"formula": "TaRh2", "space_group": "I4_1/amd", "share_of_atoms": 0.375, "formation_energy_eV_per_atom": -0.633, "structure_is_from": "our own calculations"}, {"formula": "Co", "share_of_atoms": 0.25}], "energy_above_that_mixture_meV_per_atom": 3}, "notes_on_the_results": {"notes": ["The formation energy is relative to bcc Ta, ferromagnetic fcc Co (lower in r²SCAN than its usual form), fcc Rh and fcc Ir."]}, "run_times": {"relaxation_and_ground_state": ["The learned potential PET-OMat, first guess at the structure, which DFT may not use (4 atoms): 11 s on 4 vCPUs (AMD EPYC).", "r²SCAN single point, 16 runs: from 8 s (4 atoms, 150 k-points, spin-polarised) to 34 s (8 atoms, 294 k-points, spin-polarised, light settings) on 4 vCPUs, summing to 5.9 min.", "r²SCAN single point (8 atoms, 800 k-points, spin-polarised): 20 s on 16 vCPUs (Intel Xeon).", "r²SCAN relaxation, 5 runs (spin-polarised): from 11 s (4 atoms, 686 k-points, 7 steps) to 32 s (4 atoms, 3,744 k-points, 5 steps) on 16 vCPUs (AMD EPYC), summing to 94 s.", "r²SCAN relaxation (4 atoms, 686 k-points, 6 steps): 34 s on 4 vCPUs (Intel Xeon).", "r²SCAN single point with band energies (8 atoms, 800 k-points, bands at 283 k-points, spin-polarised): 21 s on 16 vCPUs (AMD EPYC).", "r²SCAN single point with density of states (8 atoms, 216 k-points, 1,728-point k-mesh for the density of states, spin-polarised): 13 s on 16 vCPUs (AMD EPYC).", "r²SCAN+SOC single point with density of states (8 atoms, 216 k-points, 1,728-point k-mesh for the density of states): 33 s on 16 vCPUs (AMD EPYC).", "Together these used 75 vCPU-minutes."]}}